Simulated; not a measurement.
{"material": "amorphous Si₂Ta₂O₉ on InGaP₂", "family": "amorphous insulators on silicon, germanium and other cubic channels", "design": {"channel": "InGaP2", "host": "Ta", "guest": "Si", "share": 0.5, "nitrogen": 0}, "what": "one cell of amorphous Si₂Ta₂O₉", "formula": "Ta16O72Si16", "method": "Quenched from the melt with the learned potential PET-MAD, which also gave the vibrations, and relaxed with its cell in r²SCAN (our DFT code). The gap with vibrations is from one snapshot, so its difference from the gap at rest is noisy. A gap is at Γ. It passes over one filled level for every 20 anions, and up to as many empty ones that are spread over fewer than ten atoms. The optical permittivity is from r²SCAN in VASP.", "check_against_measurements": {"summary": "This method failed its check, against internal photoemission from one group on 12 channels and photoemission from seven groups on silicon. Between channels, a change in the insulator's conduction edge over the channel's valence edge was 0.68 eV off (root mean square), where 0.5 was allowed and predicting no change gives 0.70. A change of insulator was 0.69 eV off for electrons, against 0.64, and 0.87 for holes, against 0.92. Without silica, both were about twice as far off as predicting no change. Against internal photoemission, the conduction edges of insulators other than silica lay 0.5 eV too low on silicon, on average, and 0.5 eV too high on germanium. Barriers for holes were 0.7 eV too high on average, and Al₂O₃'s and HfO₂'s on silicon 0.9 to 2.3 eV too high. Nine of the alloy channels weren't compared, SiGe among them. The channel's gap, which the barrier for electrons subtracts, is unchecked, as are the density, the permittivity and the bonds.", "properties": {}}, "caveats": ["By our own rule, a cell is partly crystallised if its cations' strongest Bragg peak is over half a perfect crystal's. Glassy ones have 0.15 to 0.4 of it, and some lie between.", "The hybrid's gaps of these glasses can miss those of real films by about 2 eV either way. Silica's is 9.9 eV against a measured 8.9 (Afanas'ev and Stesmans, 2000)."], "quench_ps": 13.8, "partly_crystallised": false, "density_g_cm3": 4.736, "optical_permittivity_zz": 3.028, "gap_ev": {"r2scan": 4.08, "hse06": 5.198, "dielectric_dependent_pbe0": 6.752, "dielectric_dependent_pbe0_with_vibrations": 6.386}, "cations": {"Si": {"anions_around": 4.062, "median_bond_angstrom": 1.62}, "Ta": {"anions_around": 5.438, "median_bond_angstrom": 1.939}}, "largest_force_left_ev_angstrom": 0.018, "structure_from_learned_potential": {"lattice_angstrom": [[11.59, 0.0, 0.0], [0.0, 11.59, 0.0], [0.0, 0.0, 11.59]], "sites_fractional": [["O", 0.3712, 0.0682, 0.3828], ["Si", 0.4243, 0.4057, 0.1785], ["Ta", 0.4829, 0.063, 0.2534], ["O", 0.9763, 0.4734, 0.2153], ["Si", 0.4645, 0.6699, 0.8707], ["O", 0.2402, 0.6388, 0.9948], ["O", 0.8052, 0.17, 0.7984], ["Si", 0.5088, 0.4167, 0.9136], ["O", 0.1145, 0.4089, 0.6147], ["O", 0.6447, 0.4151, 0.8782], ["Ta", 0.0653, 0.2931, 0.5041], ["O", 0.3254, 0.183, 0.676], ["O", 0.6378, 0.7285, 0.179], ["O", 0.2957, 0.353, 0.1874], ["O", 0.1673, 0.0141, 0.5585], ["Ta", 0.7408, 0.1733, 0.1206], ["O", 0.1845, 0.1628, 0.9516], ["O", 0.353, 0.0867, 0.1407], ["Ta", 0.7259, 0.4191, 0.5654], ["O", 0.9029, 0.4024, 0.4799], ["O", 0.1019, 0.3945, 0.3687], ["Si", 0.8303, 0.0578, 0.8848], ["O", 0.1844, 0.5073, 0.8129], ["O", 0.7222, 0.9423, 0.1875], ["O", 0.2117, 0.2246, 0.4901], ["O", 0.9069, 0.1426, 0.1369], ["O", 0.1922, 0.5567, 0.2268], ["O", 0.4418, 0.5325, 0.8695], ["O", 0.953, 0.2969, 0.9304], ["O", 0.8295, 0.7183, 0.8763], ["Ta", 0.7044, 0.8115, 0.8306], ["Ta", 0.0335, 0.1844, 0.011], ["Ta", 0.4128, 0.9125, 0.7669], ["O", 0.6579, 0.4145, 0.4166], ["O", 0.1781, 0.8061, 0.4935], ["O", 0.7407, 0.0742, 0.9877], ["O", 0.762, 0.8574, 0.4032], ["Ta", 0.7992, 0.9103, 0.5569], ["O", 0.595, 0.6865, 0.8309], ["Si", 0.815, 0.8843, 0.2776], ["O", 0.5955, 0.1048, 0.3697], ["O", 0.0862, 0.2453, 0.1682], ["O", 0.4386, 0.7282, 0.9969], ["O", 0.7472, 0.805, 0.6638], ["O", 0.903, 0.9896, 0.2936], ["Ta", 0.4384, 0.3045, 0.6771], ["Si", 0.311, 0.7426, 0.055], ["O", 0.0294, 0.6261, 0.9351], ["O", 0.9641, 0.0635, 0.9249], ["Ta", 0.2571, 0.0316, 0.0281], ["Si", 0.6249, 0.859, 0.1253], ["O", 0.1312, 0.4416, 0.0273], ["Ta", 0.7658, 0.6288, 0.1982], ["Ta", 0.028, 0.0852, 0.262], ["O", 0.6473, 0.8531, 0.9894], ["Si", 0.1469, 0.551, 0.9404], ["O", 0.5141, 0.3354, 0.2595], ["O", 0.7269, 0.2058, 0.5519], ["Ta", 0.7985, 0.3508, 0.867], ["O", 0.0648, 0.6211, 0.4383], ["O", 0.4759, 0.401, 0.0477], ["O", 0.8528, 0.0459, 0.6285], ["O", 0.3468, 0.0051, 0.8829], ["O", 0.1152, 0.9758, 0.3498], ["Ta", 0.3082, 0.0947, 0.5359], ["Si", 0.3103, 0.6168, 0.2674], ["O", 0.5795, 0.1386, 0.1462], ["O", 0.8653, 0.495, 0.8591], ["Si", 0.8357, 0.185, 0.6508], ["O", 0.9663, 0.8896, 0.5152], ["O", 0.5089, 0.9151, 0.1899], ["Ta", 0.1347, 0.4061, 0.1902], ["Si", 0.6468, 0.3779, 0.2847], ["O", 0.4184, 0.5363, 0.2305], ["Si", 0.2093, 0.4893, 0.6763], ["Si", 0.0977, 0.9197, 0.48], ["Si", 0.8922, 0.6105, 0.9326], ["O", 0.0062, 0.1872, 0.3815], ["O", 0.3841, 0.7513, 0.7841], ["O", 0.7415, 0.5619, 0.6023], ["O", 0.3807, 0.9615, 0.6195], ["Si", 0.618, 0.1209, 0.5084], ["O", 0.3347, 0.4261, 0.6549], ["O", 0.6523, 0.9942, 0.5523], ["Ta", 0.9648, 0.5106, 0.374], ["O", 0.4979, 0.1767, 0.5606], ["O", 0.1117, 0.0364, 0.1144], ["O", 0.2976, 0.6386, 0.4042], ["O", 0.3217, 0.7344, 0.1936], ["Si", 0.1883, 0.6691, 0.4873], ["O", 0.7359, 0.2755, 0.2535], ["O", 0.8072, 0.9391, 0.826], ["O", 0.8265, 0.5914, 0.348], ["O", 0.4564, 0.3085, 0.838], ["O", 0.5766, 0.3801, 0.6366], ["O", 0.9677, 0.2215, 0.6137], ["O", 0.2532, 0.8669, 0.0316], ["O", 0.8346, 0.5916, 0.0582], ["O", 0.2125, 0.6138, 0.6129], ["O", 0.8619, 0.7692, 0.2163], ["O", 0.807, 0.3365, 0.697], ["O", 0.7501, 0.2956, 0.0204], ["O", 0.6744, 0.4911, 0.2062], ["O", 0.5669, 0.9186, 0.7813]]}, "structure_after_r2scan": {"lattice_angstrom": [[11.457, 0.267, 0.32], [0.267, 12.024, -0.215], [0.32, -0.215, 11.464]], "sites_fractional": [["O", 0.3732, 0.0657, 0.3863], ["Si", 0.4187, 0.4217, 0.1748], ["Ta", 0.491, 0.0501, 0.258], ["O", 0.9581, 0.5057, 0.23], ["Si", 0.4704, 0.673, 0.8643], ["O", 0.2313, 0.6517, 0.9817], ["O", 0.8069, 0.1659, 0.7987], ["Si", 0.5024, 0.4208, 0.9049], ["O", 0.1077, 0.4135, 0.609], ["O", 0.6415, 0.4013, 0.8749], ["Ta", 0.063, 0.2975, 0.4974], ["O", 0.3134, 0.1856, 0.6804], ["O", 0.6654, 0.7183, 0.1801], ["O", 0.2893, 0.3705, 0.1893], ["O", 0.164, 0.0143, 0.5646], ["Ta", 0.7406, 0.1786, 0.1258], ["O", 0.1878, 0.15, 0.9524], ["O", 0.3638, 0.0692, 0.1405], ["Ta", 0.721, 0.4161, 0.571], ["O", 0.8945, 0.4083, 0.4897], ["O", 0.0886, 0.4004, 0.3629], ["Si", 0.8325, 0.0552, 0.8824], ["O", 0.2051, 0.4962, 0.8062], ["O", 0.739, 0.9206, 0.1871], ["O", 0.2072, 0.2205, 0.4895], ["O", 0.9066, 0.1397, 0.1459], ["O", 0.1742, 0.5707, 0.2282], ["O", 0.4511, 0.5404, 0.8625], ["O", 0.9571, 0.2877, 0.9217], ["O", 0.8334, 0.7063, 0.861], ["Ta", 0.7123, 0.8085, 0.8296], ["Ta", 0.0316, 0.183, 0.011], ["Ta", 0.4202, 0.9046, 0.7584], ["O", 0.6508, 0.4264, 0.4245], ["O", 0.1798, 0.8054, 0.512], ["O", 0.7413, 0.0763, 0.9931], ["O", 0.7604, 0.8542, 0.4113], ["Ta", 0.801, 0.9111, 0.5611], ["O", 0.6039, 0.6905, 0.8278], ["Si", 0.8233, 0.8719, 0.2847], ["O", 0.6052, 0.0862, 0.3716], ["O", 0.0697, 0.2821, 0.14], ["O", 0.4327, 0.7306, 0.9933], ["O", 0.7585, 0.8013, 0.6599], ["O", 0.8962, 0.9826, 0.3074], ["Ta", 0.4306, 0.3011, 0.6718], ["Si", 0.2987, 0.7484, 0.0483], ["O", 0.0318, 0.6187, 0.8982], ["O", 0.9649, 0.0627, 0.9235], ["Ta", 0.2654, 0.0279, 0.0285], ["Si", 0.6417, 0.8425, 0.1313], ["O", 0.1315, 0.4637, 0.0244], ["Ta", 0.7965, 0.6192, 0.208], ["Ta", 0.0218, 0.0683, 0.2714], ["O", 0.6543, 0.8457, 0.9924], ["Si", 0.1525, 0.5564, 0.9279], ["O", 0.5129, 0.366, 0.2574], ["O", 0.7272, 0.1986, 0.5466], ["Ta", 0.8004, 0.3426, 0.8671], ["O", 0.0569, 0.6287, 0.4584], ["O", 0.469, 0.4073, 0.0409], ["O", 0.8583, 0.0469, 0.6228], ["O", 0.3579, 0.9978, 0.882], ["O", 0.1149, 0.9667, 0.3563], ["Ta", 0.3036, 0.0926, 0.5446], ["Si", 0.2922, 0.6285, 0.2595], ["O", 0.5793, 0.1389, 0.159], ["O", 0.8616, 0.4828, 0.8581], ["Si", 0.8343, 0.1811, 0.6457], ["O", 0.9691, 0.8844, 0.5178], ["O", 0.5221, 0.903, 0.1989], ["Ta", 0.1273, 0.4224, 0.1847], ["Si", 0.6463, 0.3939, 0.2886], ["O", 0.4059, 0.5527, 0.2123], ["Si", 0.2092, 0.4848, 0.6648], ["Si", 0.1015, 0.9172, 0.4889], ["Si", 0.895, 0.6011, 0.9168], ["O", 0.0134, 0.1912, 0.3685], ["O", 0.3921, 0.7508, 0.7766], ["O", 0.723, 0.549, 0.6298], ["O", 0.3846, 0.9646, 0.6172], ["Si", 0.6214, 0.1154, 0.5099], ["O", 0.3327, 0.4166, 0.6242], ["O", 0.6523, 0.9984, 0.5669], ["Ta", 0.9554, 0.5245, 0.3972], ["O", 0.4947, 0.1737, 0.5589], ["O", 0.1163, 0.0509, 0.1271], ["O", 0.2891, 0.6438, 0.3996], ["O", 0.2966, 0.7425, 0.189], ["Si", 0.1829, 0.6719, 0.4968], ["O", 0.7278, 0.2819, 0.2589], ["O", 0.8094, 0.9374, 0.8248], ["O", 0.8163, 0.6044, 0.3786], ["O", 0.4375, 0.3222, 0.834], ["O", 0.5719, 0.367, 0.6402], ["O", 0.9669, 0.2193, 0.6006], ["O", 0.2433, 0.8719, 0.0262], ["O", 0.8532, 0.5965, 0.0519], ["O", 0.2113, 0.6091, 0.6149], ["O", 0.8861, 0.7571, 0.2329], ["O", 0.8008, 0.3246, 0.6953], ["O", 0.7489, 0.2931, 0.0238], ["O", 0.6964, 0.4951, 0.2135], ["O", 0.5732, 0.9092, 0.7781]]}, "run_times": ["r²SCAN and HSE06 on the channel's crystal in our DFT code (8 atoms): 85 s on 16 vCPUs (Intel Xeon).", "melt, quench and vibrations of the glass with PET-MAD, 6 runs (104 atoms): 1,718 to 2,191 s each on 4 vCPUs (AMD EPYC).", "r²SCAN relaxation of the glass in our DFT code, 6 runs (104 atoms): 182 to 539 s each on 16 vCPUs (AMD EPYC, Intel Xeon).", "levels of the glass in our DFT code, once with HSE06 and twice with dielectric-dependent PBE0, 6 runs (104 atoms): 229 to 577 s each on 16 vCPUs (AMD EPYC, Intel Xeon).", "melt and quench of the insulator on the channel with PET-MAD, 10 runs (230 atoms): 535 to 1,407 s each on 16 vCPUs (AMD EPYC, Intel Xeon).", "r²SCAN relaxation of the stack in our DFT code, 10 runs (230 atoms): 149 to 795 s each on 16 vCPUs (AMD EPYC, Intel Xeon)."]}